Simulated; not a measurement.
{"formula": "Ca2MgBiN", "space_group": "P4/mmm", "property": "phonon spectrum", "method": {"name": "harmonic phonons by finite displacements in r²SCAN", "program": "The DFT code for the forces and phonopy 4.13 for the interpolation, with our own scripts for the force constants and sums", "known_error": "In our tests on crystals that r²SCAN makes metals without moments, the entropy at 298 K was typically 2% from the measured one and at worst 13% too low (13 crystals), the highest optical frequency at Γ, without any longitudinal shift, typically 4% and at worst 14% (14), and the zone's boundary wasn't tested."}, "notes": ["The force constants are from frozen waves at 10 distinct wavevectors, on a superlattice that is at least 16 Å across. The softest waves were calculated again with more k-points.", "The electrons are smeared by 0.15 eV, which weakens any anomaly that comes from the Fermi surface.", "The sums over the modes are given whether or not the crystal survives to each temperature, and leave out anharmonicity, thermal expansion and the electrons' part.", "The k-points can move a metal's low modes far: in our tests a denser mesh raised one by half in one metal, and made a large imaginary one real in another.", "An instability that the Fermi surface causes between the calculated wavevectors could be missed, as could a weak one to a uniform strain.", "The Debye temperature is that of a Debye spectrum with the same mean frequency, and can lie far from the usual one, which rests on the sound waves.", "The dispersion's lines are in the reciprocal axes of the conventional cell, and run from Γ up to the wave that doubles the primitive cell. A point with * is interpolated, which is least sure for the lowest branches, and can make a real mode imaginary.", "The vibrations are calculated without spin–orbit coupling, which can shift them with such heavy atoms."], "caution": "Some of these results are doubtful; see the notes after them.", "values": {"has_imaginary_modes": false, "highest_frequency_cm-1": 461, "optical_frequencies_at_gamma_cm-1": [81, 81, 126, 175, 176, 176, 249, 249, 283, 323, 323, 409], "frequencies_at_zone_boundary_cm-1": {"A": [22, 22, 90, 119, 119, 126, 173, 204, 231, 234, 234, 360, 407, 407, 413], "X": [58, 73, 83, 91, 139, 173, 189, 190, 204, 230, 250, 267, 349, 417, 461], "R": [60, 70, 89, 103, 179, 185, 193, 194, 194, 198, 296, 328, 350, 367, 394], "Z": [68, 68, 102, 138, 138, 166, 166, 187, 202, 231, 231, 313, 336, 336, 458], "M": [73, 73, 81, 126, 155, 155, 171, 181, 181, 230, 259, 300, 390, 390, 412]}, "dispersion_cm-1": {"(ζ, 0, 0)": {"ζ = 0": [0, 0, 0, 81, 81, 126, 175, 176, 176, 249, 249, 283, 323, 323, 409], "ζ = 1/8*": [23, 29, 38, 81, 99, 129, 176, 178, 179, 248, 249, 281, 326, 350, 410], "ζ = 1/4*": [41, 53, 65, 84, 135, 137, 179, 181, 185, 247, 248, 276, 333, 404, 413], "ζ = 3/8*": [54, 67, 78, 89, 139, 168, 185, 188, 189, 239, 249, 270, 344, 416, 446], "ζ = 1/2": [58, 73, 83, 91, 139, 173, 189, 190, 204, 230, 250, 267, 349, 417, 461]}, "(ζ, ζ, 0)": {"ζ = 0": [0, 0, 0, 81, 81, 126, 175, 176, 176, 249, 249, 283, 323, 323, 409], "ζ = 1/8*": [35, 40, 49, 88, 108, 132, 172, 176, 188, 241, 256, 279, 334, 365, 411], "ζ = 1/4": [57, 66, 72, 109, 148, 148, 159, 178, 217, 219, 266, 270, 358, 414, 417], "ζ = 3/8*": [68, 75, 78, 134, 140, 160, 167, 180, 192, 246, 248, 289, 381, 409, 413], "ζ = 1/2": [73, 73, 81, 126, 155, 155, 171, 181, 181, 230, 259, 300, 390, 390, 412]}, "(0, 0, ζ)": {"ζ = 0": [0, 0, 0, 81, 81, 126, 175, 176, 176, 249, 249, 283, 323, 323, 409], "ζ = 1/8*": [33, 33, 47, 98, 98, 143, 174, 174, 178, 247, 247, 288, 328, 328, 418], "ζ = 1/4*": [52, 52, 79, 128, 128, 168, 168, 175, 182, 240, 240, 298, 335, 335, 437], "ζ = 3/8*": [64, 64, 96, 139, 139, 165, 165, 186, 196, 233, 233, 308, 337, 337, 453], "ζ = 1/2": [68, 68, 102, 138, 138, 166, 166, 187, 202, 231, 231, 313, 336, 336, 458]}}, "density_of_states": {"bin_width_cm-1": 25, "percent_of_modes": [0, 2, 12, 7, 5, 9, 8, 10, 10, 9, 3, 3, 2, 5, 3, 5, 6, 2, 0]}, "mean_frequency_cm-1": 209, "mean_frequency_by_element_cm-1": {"Ca": 193, "Mg": 213, "Bi": 76, "N": 370}, "debye_temperature_of_the_mean_frequency_K": 401, "widest_gap_cm-1": 0, "zero_point_energy_meV_per_atom": 38.9, "vibrational_free_energy_meV_per_atom": {"50 K": 38, "100 K": 35, "200 K": 18, "298 K": -8, "600 K": -132, "1000 K": -354}, "vibrational_entropy_J_per_K_mol_atoms": {"50 K": 3.3, "100 K": 9.9, "200 K": 21.7, "298 K": 30.3, "600 K": 46.8, "1000 K": 59.3}, "isochoric_heat_capacity_J_per_K_mol_atoms": {"50 K": 6.1, "100 K": 13.4, "200 K": 20.2, "298 K": 22.5, "600 K": 24.3, "1000 K": 24.7}, "isochoric_specific_heat_at_298_K_J_per_g_K": 0.344, "mean_on_site_force_constant_N_per_m": {"Ca": 96, "Mg": 77, "Bi": 83, "N": 117}, "rms_displacement_along_one_axis_at_298_K_Å": {"Ca": 0.089, "Mg": 0.117, "Bi": 0.09, "N": 0.081}, "rms_displacement_along_one_axis_at_0_K_Å": {"Ca": 0.05, "Mg": 0.064, "Bi": 0.034, "N": 0.059}, "rms_displacement_by_axis_at_298_K_Å": {"Ca": {"c": 0.098, "perpendicular to c": 0.085}, "Mg": {"c": 0.078, "perpendicular to c": 0.132}, "Bi": {"c": 0.076, "perpendicular to c": 0.097}, "N": {"c": 0.081, "perpendicular to c": 0.081}}}, "structure": {"cell": {"a": 4.936, "c": 4.358}, "sites": [["Ca", "2e", 0, 0.5, 0.5], ["Mg", "1a", 0, 0, 0], ["Bi", "1c", 0.5, 0.5, 0], ["N", "1b", 0, 0, 0.5]], "relaxed_in": "r²SCAN", "starting_structure": "a calculated one from the Alexandria database"}, "ground_state": {"method": "r²SCAN", "program": "dft", "energy_above_hull_meV_per_atom": 43, "magnetic_order": "none"}, "notes_on_the_results": {"notes": ["The zone's boundary is listed only where a wave doubles the cell. The softest mode there has 60% of its kinetic energy on Bi, 23% on Mg and 17% on Ca, and moves the atoms mostly perpendicular to c. Mg moves furthest.", "The spectrum has no gap wider than 6 cm⁻¹.", "It's calculated as a metal, without LO–TO splitting, so if the real crystal has a gap, the top of each band of modes may be too low.", "The remaining notes are on the crystal's structure and ground state.", "The ground state's bands, in r²SCAN, touch or overlap only slightly, and that functional can close a real gap."]}, "run_times": {"this_property": ["r²SCAN single point, 2 runs (5 atoms): 10 s (864 k-points) and 20 s (2,048 k-points) on 4 vCPUs (AMD EPYC).", "r²SCAN single point, 37 runs: from 13 s (5 atoms, 864 k-points) to 80 s (20 atoms, 216 k-points) on 16 vCPUs (AMD EPYC), summing to 22 min.", "phonopy, phonon spectrum and thermal properties from given force constants (5 atoms): 2 s on 4 vCPUs (AMD EPYC).", "phonopy, phonon density of states from given force constants (5 atoms): 2 s on 4 vCPUs (AMD EPYC).", "phonopy, phonon dispersion from given force constants (5 atoms): 2 s on 4 vCPUs (AMD EPYC).", "Together these used 5.8 vCPU-hours."]}}